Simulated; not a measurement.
{"material": "Fm-3m Au(111) on Pnma Ni₂Si(001)", "family": "joints between two conductors", "design": {"substrate": "Ni2Si", "film": "Au", "fit": 1}, "method": "One abrupt interface between two stoichiometric slabs in vacuum, at 0 K, with the film strained to the substrate. Each crystal was relaxed beforehand in r²SCAN+rVV10 in VASP. The learned potential PET-MAD ranked its faces and endings, and with D3 chose the arrangement, and but for a ferromagnet set the film's thinning and inner displacements and each slab's far face, which DFT holds as they are. r²SCAN+rVV10 in our DFT code (PAW, 480 eV, dipole correction) relaxed up to 6 Å on each side of the interface, and the same atoms of each slab alone, for up to three pairs of endings. The values are those of the pair with the highest work of separation less what its two cuts cost in the potential.", "check_against_measurements": {"summary": "The works were compared with published values for 30 pairs. The 6 pairs of solid elements, whose values rest on estimated surface energies, were 0.27 J/m² off (root mean square), but the 24 of a metal on a carbide, nitride or boride, mostly measured as liquid drops and then raised by 28% (the median by which the solid metals' calculated surface energies exceed their liquids' measured surface tensions), were 1.3 J/m² too high on average, and their differences hardly beat predicting none (1.15 against 1.26 J/m²). The work functions of 41 faces, nearly all of elements, were 0.31 eV off, and 0.11 eV too low on average. Works between other compounds, and the distance, are unchecked. About a fifth of the library was added after this comparison: most of its magnets, ordered alloys and semimetals, every crystal of over 24 atoms, and those with Pr, Nd or a noble gas.", "properties": {"work of separation": {"bar": "missed, with an error in a change of 1.18 J/m², against a bar of 0.45 and 1.44 for predicting no change", "least_change_taken_as_resolved": "1.45 J/m²"}, "contact potential": {"bar": "missed, with an error in a change of 0.41 eV, against a bar of 0.30 and 0.82 for predicting no change", "least_change_taken_as_resolved": "0.45 eV"}}}, "warnings": ["Nothing tests whether the two crystals would react, or whether this interface could be grown. Other faces, endings or oxygen contents can give very different values."], "caution": "Some of these results are doubtful; see the notes after them.", "substrate": {"formula": "Ni2Si", "space_group": "Pnma", "lattice_lengths_A": [4.913, 3.698, 6.996], "face": "(001)", "cells_in_the_ending": 1, "outer_planes_before_relaxing": "Ni, Si at 0.4 Å, Ni at 1.0 Å, Ni at 1.6 Å", "bare_work_function_eV": 4.57}, "film": {"formula": "Au", "space_group": "Fm-3m", "lattice_lengths_A": [4.112, 4.112, 4.112], "face": "(111)", "cells_in_the_ending": 1, "outer_planes_before_relaxing": "Au, Au at 2.4 Å", "bare_work_function_eV": 5.32}, "fit": "10 cells of Au(111) on 4 of Ni₂Si(001), with [1-21] along [100], in 72.7 Å² and 146 atoms; the film is strained by +1.8% and −2.4% in the plane and +0.5% along its normal", "values": {"work_of_separation_J_per_m2": 2.72, "shortest_distance_across_A": 2.49, "contact_potential_eV": 0.76}, "standard_errors": {"work_of_separation_J_per_m2": 0.03, "contact_potential_eV": 0.21, "shortest_distance_across_A": 0.04}, "definitions": {"work_of_separation_J_per_m2": "The energy to part the interface into two relaxed slabs, with the film still strained.", "shortest_distance_across_A": "The shortest distance between an atom of the substrate and one of the film.", "contact_potential_eV": "The film's work function less the substrate's, on the bare faces that join.", "standard_errors": "Rough allowances for tied endings, a field in a slab or charge in r²SCAN's bands. They aren't statistical, and leave out the method's own error."}, "search": ["the learned potential PET-MAD, with D3's dispersion, relaxed 48 placings of 3 pairs of endings, and has a work of separation of 2.83 J/m² for this one", "Ni₂Si ends, before relaxing and in one cell of its face, in Ni, Si at 0.4 Å, Ni at 1.0 Å, Ni at 1.6 Å"], "other_endings": ["in the same DFT with Ni₂Si ending in Si, Ni at 0.4 Å, Ni at 1.2 Å, Si at 1.6 Å, which ranks 0.02 J/m² behind: contact potential +0.33 eV and work of separation 2.77 J/m²", "in the same DFT with Ni₂Si ending in Ni, Si at 0.6 Å, Ni at 1.0 Å, Ni at 1.9 Å, which ranks 0.03 J/m² behind: contact potential +0.58 eV and work of separation 2.70 J/m²", "another pair of endings ties with the first, in this ranking or in the potential's alone, so its values could have come first"], "bonding": "shortest distance across 2.49 Å (Au–Si, the film's atom first); contacts within 1.17 times their covalent radii and 0.7 Å of both atoms' shortest: Au–Si 13.8 per nm² at 2.49–2.84 Å, Au–Ni 22.0 per nm² at 2.56–2.89 Å", "structure": {"cell_A": [[0.0, 4.913, 0.0], [-14.792, 0.0, 0.0], [0.0, 0.0, 38.4]], "symbols": "Ni Si Ni Ni Si Ni Ni Si Ni Ni Si Ni Ni Si Ni Ni Si Ni Ni Si Ni Ni Si Ni Ni Si Ni Ni Si Ni Ni Si Ni Ni Si Ni Ni Si Ni Ni Si Ni Ni Si Ni Ni Si Ni Ni Si Ni Ni Si Ni Ni Si Ni Ni Si Ni Ni Si Ni Ni Si Ni Ni Si Ni Ni Si Ni Ni Si Ni Ni Si Ni Ni Si Ni Ni Si Ni Ni Si Ni Ni Si Ni Ni Si Ni Ni Si Ni Au Au Au Au Au Au Au Au Au Au Au Au Au Au Au Au Au Au Au Au Au Au Au Au Au Au Au Au Au Au Au Au Au Au Au Au Au Au Au Au Au Au Au Au Au Au Au Au Au Au", "substrate_atoms": 96, "positions_from_the_learned_potential_A": [[-10.17, 1.61, 7.01], [-10.17, 3.96, 7.21], [-8.32, 0.25, 7.94], [-8.32, 2.74, 8.31], [-10.17, 1.53, 9.17], [-10.17, 4.1, 9.51], [-8.32, 0.86, 10.35], [-8.32, 3.45, 10.68], [-10.17, 2.25, 11.4], [-10.17, 4.7, 11.96], [-8.32, 1.03, 12.61], [-8.32, 3.3, 12.99], [-10.17, 1.62, 13.82], [-10.17, 3.89, 14.2], [-8.32, 0.21, 14.86], [-8.32, 2.65, 15.41], [-10.17, 1.46, 16.12], [-10.17, 4.07, 16.45], [-8.32, 0.83, 17.32], [-8.32, 3.39, 17.6], [-10.17, 2.16, 18.39], [-10.17, 4.66, 18.83], [-8.36, 0.91, 19.64], [-8.39, 3.23, 19.79], [-6.47, 1.61, 7.01], [-6.47, 3.96, 7.21], [-4.62, 0.25, 7.94], [-4.62, 2.74, 8.31], [-6.47, 1.53, 9.17], [-6.47, 4.1, 9.51], [-4.62, 0.86, 10.35], [-4.62, 3.45, 10.68], [-6.47, 2.25, 11.4], [-6.47, 4.7, 11.96], [-4.62, 1.03, 12.61], [-4.62, 3.3, 12.99], [-6.47, 1.62, 13.82], [-6.47, 3.89, 14.2], [-4.62, 0.21, 14.88], [-4.62, 2.65, 15.42], [-6.46, 1.46, 16.13], [-6.46, 4.08, 16.47], [-4.62, 0.81, 17.36], [-4.62, 3.37, 17.63], [-6.49, 2.16, 18.44], [-6.51, 4.66, 18.88], [-4.68, 0.96, 19.67], [-4.7, 3.26, 19.82], [-2.77, 1.61, 7.01], [-2.77, 3.96, 7.21], [-0.93, 0.25, 7.94], [-0.92, 2.74, 8.31], [-2.77, 1.53, 9.17], [-2.77, 4.1, 9.51], [-0.92, 0.86, 10.35], [-0.92, 3.45, 10.68], [-2.77, 2.25, 11.4], [-2.77, 4.7, 11.96], [-0.92, 1.03, 12.61], [-0.92, 3.3, 12.99], [-2.77, 1.62, 13.82], [-2.77, 3.89, 14.2], [-0.93, 0.21, 14.88], [-0.93, 2.66, 15.42], [-2.77, 1.47, 16.16], [-2.77, 4.08, 16.49], [-0.93, 0.81, 17.36], [-0.92, 3.38, 17.63], [-2.78, 2.18, 18.47], [-2.77, 4.67, 18.96], [-0.87, 0.96, 19.67], [-0.85, 3.25, 19.82], [-13.87, 1.61, 7.01], [-13.87, 3.96, 7.21], [-12.02, 0.25, 7.94], [-12.02, 2.74, 8.31], [-13.87, 1.53, 9.17], [-13.87, 4.1, 9.51], [-12.02, 0.86, 10.35], [-12.02, 3.45, 10.68], [-13.87, 2.25, 11.4], [-13.87, 4.7, 11.96], [-12.02, 1.03, 12.61], [-12.02, 3.3, 12.99], [-13.87, 1.62, 13.82], [-13.87, 3.89, 14.2], [-12.02, 0.21, 14.86], [-12.03, 2.65, 15.4], [-13.88, 1.46, 16.13], [-13.88, 4.08, 16.47], [-12.02, 0.82, 17.32], [-12.02, 3.39, 17.6], [-13.85, 2.16, 18.44], [-13.83, 4.66, 18.88], [-11.98, 0.91, 19.64], [-11.96, 3.24, 19.79], [-11.64, 0.32, 31.39], [-11.64, 1.97, 28.95], [-13.12, 1.15, 26.57], [-11.63, 0.29, 24.16], [-11.64, 1.86, 21.9], [-14.6, 0.32, 31.39], [-14.6, 1.97, 28.95], [-1.28, 1.15, 26.57], [-14.57, 0.37, 24.19], [-14.59, 2.07, 21.85], [-13.12, 2.78, 31.39], [-13.12, 4.42, 28.95], [-14.6, 3.61, 26.57], [-13.12, 2.82, 24.18], [-13.28, 4.46, 21.6], [-2.76, 0.32, 31.39], [-2.76, 1.97, 28.95], [-4.24, 1.15, 26.57], [-2.77, 0.45, 24.21], [-2.77, 2.24, 21.32], [-1.28, 2.78, 31.39], [-1.28, 4.42, 28.95], [-2.76, 3.61, 26.57], [-1.32, 2.87, 24.15], [-1.37, 4.67, 21.87], [-5.72, 0.32, 31.39], [-5.72, 1.97, 28.95], [-7.2, 1.15, 26.57], [-5.76, 0.38, 24.19], [-5.74, 2.07, 21.85], [-4.24, 2.78, 31.39], [-4.24, 4.42, 28.95], [-5.72, 3.61, 26.57], [-4.21, 2.87, 24.15], [-4.17, 4.67, 21.87], [-8.68, 0.32, 31.39], [-8.68, 1.97, 28.95], [-10.16, 1.15, 26.57], [-8.7, 0.29, 24.16], [-8.7, 1.86, 21.91], [-7.2, 2.78, 31.39], [-7.2, 4.42, 28.95], [-8.68, 3.61, 26.57], [-7.2, 2.82, 24.18], [-7.06, 4.46, 21.59], [-10.16, 2.78, 31.39], [-10.16, 4.42, 28.95], [-11.64, 3.61, 26.57], [-10.16, 2.78, 24.16], [-10.17, 4.28, 21.5]], "relaxed_positions_A": [[-10.17, 1.61, 7.01], [-10.17, 3.96, 7.21], [-8.32, 0.25, 7.94], [-8.32, 2.74, 8.31], [-10.17, 1.53, 9.17], [-10.17, 4.1, 9.51], [-8.32, 0.86, 10.35], [-8.32, 3.45, 10.68], [-10.17, 2.25, 11.4], [-10.17, 4.7, 11.96], [-8.32, 1.03, 12.61], [-8.32, 3.3, 12.99], [-10.17, 1.62, 13.82], [-10.17, 3.89, 14.2], [-8.32, 0.22, 14.84], [-8.32, 2.66, 15.44], [-10.17, 1.45, 16.11], [-10.17, 4.08, 16.46], [-8.32, 0.84, 17.33], [-8.32, 3.44, 17.64], [-10.17, 2.18, 18.39], [-10.17, 4.67, 18.87], [-8.34, 0.92, 19.66], [-8.38, 3.22, 19.82], [-6.47, 1.61, 7.01], [-6.47, 3.96, 7.21], [-4.62, 0.25, 7.94], [-4.62, 2.74, 8.31], [-6.47, 1.53, 9.17], [-6.47, 4.1, 9.51], [-4.62, 0.86, 10.35], [-4.62, 3.45, 10.68], [-6.47, 2.25, 11.4], [-6.47, 4.7, 11.96], [-4.62, 1.03, 12.61], [-4.62, 3.3, 12.99], [-6.47, 1.62, 13.82], [-6.47, 3.89, 14.2], [-4.62, 0.22, 14.86], [-4.62, 2.67, 15.45], [-6.46, 1.45, 16.13], [-6.46, 4.09, 16.48], [-4.63, 0.84, 17.36], [-4.62, 3.44, 17.66], [-6.49, 2.18, 18.43], [-6.5, 4.67, 18.9], [-4.66, 0.98, 19.68], [-4.69, 3.27, 19.85], [-2.77, 1.61, 7.01], [-2.77, 3.96, 7.21], [-0.93, 0.25, 7.94], [-0.92, 2.74, 8.31], [-2.77, 1.53, 9.17], [-2.77, 4.1, 9.51], [-0.92, 0.86, 10.35], [-0.92, 3.45, 10.68], [-2.77, 2.25, 11.4], [-2.77, 4.7, 11.96], [-0.92, 1.03, 12.61], [-0.92, 3.3, 12.99], [-2.77, 1.62, 13.82], [-2.77, 3.89, 14.2], [-0.93, 0.22, 14.86], [-0.93, 2.67, 15.45], [-2.77, 1.46, 16.15], [-2.77, 4.09, 16.5], [-0.92, 0.84, 17.36], [-0.93, 3.44, 17.66], [-2.77, 2.18, 18.46], [-2.77, 4.68, 18.95], [-0.89, 0.98, 19.68], [-0.85, 3.27, 19.85], [-13.87, 1.61, 7.01], [-13.87, 3.96, 7.21], [-12.02, 0.25, 7.94], [-12.02, 2.74, 8.31], [-13.87, 1.53, 9.17], [-13.87, 4.1, 9.51], [-12.02, 0.86, 10.35], [-12.02, 3.45, 10.68], [-13.87, 2.25, 11.4], [-13.87, 4.7, 11.96], [-12.02, 1.03, 12.61], [-12.02, 3.3, 12.99], [-13.87, 1.62, 13.82], [-13.87, 3.89, 14.2], [-12.02, 0.22, 14.84], [-12.02, 2.66, 15.44], [-13.87, 1.45, 16.13], [-13.87, 4.09, 16.48], [-12.02, 0.84, 17.33], [-12.02, 3.44, 17.64], [-13.85, 2.18, 18.43], [-13.84, 4.67, 18.9], [-11.99, 0.92, 19.66], [-11.95, 3.22, 19.82], [-11.64, 0.25, 31.41], [-11.64, 1.9, 28.97], [-13.12, 1.08, 26.59], [-11.63, 0.24, 24.2], [-11.63, 1.83, 21.94], [-14.6, 0.25, 31.41], [-14.6, 1.9, 28.97], [-1.29, 1.08, 26.59], [-14.56, 0.33, 24.22], [-14.58, 2.08, 21.87], [-13.12, 2.71, 31.41], [-13.12, 4.36, 28.97], [-14.6, 3.54, 26.59], [-13.12, 2.78, 24.21], [-13.28, 4.47, 21.62], [-2.77, 0.25, 31.41], [-2.77, 1.9, 28.97], [-4.25, 1.08, 26.59], [-2.77, 0.39, 24.27], [-2.77, 2.28, 21.35], [-1.29, 2.71, 31.41], [-1.29, 4.36, 28.97], [-2.77, 3.54, 26.59], [-1.32, 2.82, 24.16], [-1.37, 4.7, 21.9], [-5.73, 0.25, 31.41], [-5.73, 1.9, 28.97], [-7.21, 1.08, 26.59], [-5.77, 0.33, 24.22], [-5.76, 2.08, 21.87], [-4.25, 2.71, 31.41], [-4.25, 4.36, 28.97], [-5.73, 3.54, 26.59], [-4.22, 2.82, 24.16], [-4.17, 4.7, 21.9], [-8.68, 0.25, 31.41], [-8.69, 1.9, 28.97], [-10.16, 1.08, 26.59], [-8.7, 0.24, 24.2], [-8.7, 1.83, 21.94], [-7.21, 2.71, 31.41], [-7.21, 4.36, 28.97], [-8.69, 3.54, 26.59], [-7.21, 2.78, 24.21], [-7.06, 4.46, 21.62], [-10.16, 2.71, 31.41], [-10.16, 4.36, 28.97], [-11.64, 3.54, 26.59], [-10.17, 2.73, 24.2], [-10.17, 4.25, 21.53]], "largest_force_eV_per_A": 0.024}, "notes_on_the_results": {"known_limit": "Where a line on other endings gives only their values, their warnings weren't printed. Such an ending may have a field, charge in its bands, next to no gap or rearranged atoms, as about half of those in a test of junctions did. "}, "run_times": ["structure search with the learned potential PET-MAD and D3 (146 atoms): 225 s on 16 vCPUs (Intel Xeon).", "r²SCAN+rVV10 relaxation of a slab in our DFT code, 7 runs (50 to 146 atoms): 62 to 737 s each on 16 vCPUs (AMD EPYC, Intel Xeon).", "r²SCAN+rVV10 single point of a slab in our DFT code, 7 runs (50 to 146 atoms): 51 to 627 s each on 16 vCPUs (AMD EPYC, Intel Xeon)."]}